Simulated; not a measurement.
{"material": "amorphous SiO₂/largely crystalline HfO₂ with an oxide layer of 50% La and 50% Lu, at 3.6×10¹⁴ cations/cm²", "family": "thinner and thicker dipole layers between amorphous silica and largely crystalline hafnia", "design": {"dopant": "Lu", "codopant": "La", "share": 50, "cations": 4}, "added_cations_1e14_per_cm2": {"La": 1.81, "Lu": 1.81}, "method": "Learned potentials made this structure. NEP89 quenched the two films, and PET-MAD relaxed them, and then, with every mass set to 25 u, melted the middle of the stack at 5000 K, held it at 3200 K for 4.5 ps, cooled it to 1400 K in 9 ps and then to 100 K, and relaxed it. r²SCAN at 500 eV (PAW, Γ point, dipole correction) then relaxed it for up to 12 steps, towards 0.12 eV/Å. Atoms tagged 0 stayed where the potentials put them, and those tagged 2 moved as one body. The undoped stacks' and crystalline oxides' values were calculated beforehand in the DFT code, with the same PAW files. A threshold shift is the vacuum step of a blank, which is the same stack with a layer of HfO₂, less this stack's. The blank's layer has as many cations as this one. What HSE06 adds to the blank is taken from a blank with eight. No cell was tested for whether bonds still join the silica to the hafnia.", "check_against_measurements": "At this dose the method failed its check. With La, Al and Y, mean shifts from the blank were 0.165 V off, where predicting no shift gives 0.166, though the three came out in the measured order. From the stack with no layer, which wasn't the check's zero, they were 0.05 V off. The measured values were interpolated or scaled from other doses, and the other elements and quantities are unchecked at this one. Measured with La alone, in other stacks: −55 mV for each 10¹⁴/cm² (Suarez-Segovia et al., IEEE Electron Device Letters), and −0.35 V from a cap of unknown dose (Sato et al., VLSI Symposium 2008). No measured shift was compared for Lu.", "limits": "There is no silicon channel, gate metal or fixed charge, and the layer was put at the interface by hand. The potentials have no explicit long-range electrostatics. PET-MAD's energies favour large dipoles more than r²SCAN's do, so it probably exaggerates differences between layers. The slab's free faces can set its gap. The melt's height is fixed by an assumed volume for each oxide, which the added thickness mostly repeats.", "note": "This is one small glass. Its step scatters from glass to glass by 0.6 to 1.2 V, depending on the layer, so only the mean of many is a prediction. A state's shares are as the DFT code divides it among the atoms, and another division would give other shares.", "zero_of_the_shifts": "The blank only adds HfO₂ to HfO₂, which should shift nothing, yet its vacuum step lies 0.21 ± 0.05 V from that of the stack with no layer, for an unknown cause. So the zero of these shifts is unsure by about that much, and those from the blank were mostly more negative than the measured ones.", "threshold_shift_of_all_cells_V": {"mean": -0.319, "standard_error": 0.07, "cells": 128, "mean_from_the_stack_with_no_layer": -0.106}, "r2SCAN": {"vacuum_step_hafnia_less_silica_eV": -1.691, "slab_gap_eV": 4.216, "highest_filled_state_shares": {"O": 0.93, "Si": 0.03, "Hf": 0.02, "La": 0.02, "Lu": 0.0}, "lowest_empty_state_shares": {"O": 0.4, "Si": 0.0, "Hf": 0.6, "La": 0.0, "Lu": 0.0}, "threshold_shift_V": -0.301, "largest_force_left_eV_per_angstrom": 0.115, "dopants": {"La": {"effective_coordination_number": 4.12, "oxygen_bond_angstrom": 2.348, "share_of_its_oxygens_on_Si": 0.44, "share_of_its_oxygens_on_Hf": 0.67}, "Lu": {"effective_coordination_number": 5.91, "oxygen_bond_angstrom": 2.233, "share_of_its_oxygens_on_Si": 0.15, "share_of_its_oxygens_on_Hf": 0.85}}, "Si_O_Si_bridges": 42, "oxygens_on_one_Si": 13, "O_O_bonds": 0}, "structure_from_the_learned_potentials": {"cell_angstrom": [10.5, 10.5, 28.0], "elements": "O O O Si O Si O Si O O O Si Si O Si O Si O O Si O O O Si Si O O O Si Si O Si O Si O Si O Si O Si O O Si O Si O O O O Si O O O O O O O O O O Si O Si O Si O O O O O Si O Hf Hf O Hf O O O O O O Hf O Hf Hf O Hf O Hf O O O O O Hf Hf Hf O O Hf O Hf O O O O Hf Hf O O O Hf O O O Hf O O Hf O O O Hf O O O O O O Hf O Hf O O O Hf O O Hf O O Hf O O La La O Lu Lu O O O O", "tags": "1110100110100011111010010000001110010101011001001011010100111100100011102221121221221211112211121112121211212121221211222122212121112122121212211111111111", "positions_angstrom": [[1.536, 7.181, 11.368], [2.692, 5.556, 12.943], [2.073, 9.529, 10.108], [3.048, 6.274, 8.635], [5.984, 5.972, 10.12], [3.704, 4.766, 6.17], [3.866, 1.414, 7.68], [5.127, 9.498, 10.97], [3.906, 8.597, 11.562], [5.513, 8.206, 5.555], [6.357, 3.932, 11.783], [8.765, 9.824, 6.488], [5.03, 0.634, 8.497], [2.208, 0.648, 5.731], [5.791, 0.411, 13.612], [4.592, 0.188, 9.974], [5.666, 7.269, 9.205], [7.826, 6.098, 12.142], [8.324, 1.513, 10.071], [8.962, 6.721, 6.679], [0.279, 0.516, 14.958], [8.94, 5.704, 7.959], [10.147, 10.12, 5.643], [2.255, 8.682, 11.492], [7.987, 1.631, 8.474], [7.657, 6.452, 5.708], [0.04, 3.918, 9.116], [5.44, 9.821, 7.606], [5.764, 9.775, 5.999], [8.961, 4.293, 8.755], [5.968, 10.18, 12.161], [5.704, 3.701, 17.756], [1.417, 1.651, 9.407], [3.611, 1.467, 6.08], [2.461, 5.691, 5.567], [6.821, 3.382, 13.229], [8.666, 0.412, 7.678], [9.417, 0.862, 11.064], [1.766, 6.825, 7.814], [1.091, 10.485, 9.28], [6.324, 6.992, 7.753], [1.639, 0.635, 18.864], [2.12, 5.628, 11.447], [6.371, 1.542, 8.547], [6.106, 6.777, 6.147], [6.309, 4.518, 14.293], [8.414, 3.063, 7.825], [5.112, 5.533, 5.744], [9.36, 9.358, 16.56], [1.471, 6.856, 6.205], [6.12, 8.563, 10.072], [6.252, 6.911, 15.272], [4.819, 0.511, 5.403], [6.039, 2.011, 13.459], [8.879, 8.308, 7.084], [8.159, 4.473, 10.097], [3.632, 4.993, 7.79], [3.628, 3.132, 5.757], [2.944, 5.569, 10.074], [10.411, 2.176, 11.35], [5.614, 5.412, 15.409], [4.027, 5.331, 15.602], [1.202, 9.896, 6.15], [1.726, 8.403, 5.67], [7.073, 5.209, 11.06], [1.096, 9.805, 7.754], [4.09, 7.516, 8.833], [7.354, 10.024, 5.671], [10.188, 10.307, 10.105], [1.385, 4.1, 11.295], [0.783, 2.984, 10.206], [10.402, 6.494, 5.937], [4.085, 9.39, 22.163], [9.342, 9.385, 22.175], [5.232, 0.637, 22.597], [2.9, 9.486, 18.439], [6.272, 4.97, 16.854], [0.306, 2.385, 20.778], [1.723, 9.445, 12.785], [5.557, 5.889, 20.778], [5.228, 4.14, 22.592], [4.145, 7.568, 17.951], [4.081, 5.887, 22.162], [8.088, 2.385, 20.592], [5.579, 0.717, 17.426], [1.423, 0.637, 21.06], [4.322, 4.343, 18.561], [0.307, 7.664, 17.036], [1.679, 2.286, 16.907], [8.22, 5.948, 18.442], [0.308, 9.387, 20.78], [8.083, 5.889, 20.591], [9.594, 2.371, 16.731], [8.9, 8.243, 13.739], [0.756, 7.447, 15.055], [1.418, 7.636, 21.056], [2.238, 6.077, 14.82], [2.967, 2.436, 18.44], [9.44, 7.659, 18.604], [2.792, 0.642, 22.535], [0.29, 0.704, 17.076], [10.485, 7.632, 22.59], [3.019, 5.92, 18.507], [5.227, 7.638, 22.593], [9.362, 6.018, 16.706], [6.826, 2.436, 17.209], [8.046, 0.638, 22.553], [5.025, 8.2, 16.281], [4.082, 2.387, 22.164], [4.173, 0.679, 18.846], [2.831, 5.884, 20.573], [1.718, 7.691, 18.897], [1.419, 4.135, 21.057], [2.836, 9.398, 20.575], [1.707, 5.986, 16.971], [5.563, 9.39, 20.783], [8.399, 2.383, 18.472], [6.824, 4.058, 18.991], [2.788, 4.138, 22.531], [9.34, 2.383, 22.174], [0.303, 5.884, 20.774], [0.716, 4.549, 14.86], [8.042, 7.638, 22.548], [6.673, 4.138, 21.074], [10.485, 4.134, 22.592], [9.345, 4.194, 18.645], [2.835, 2.385, 20.574], [8.432, 3.392, 13.523], [2.789, 7.639, 22.525], [6.547, 9.416, 17.037], [8.127, 9.287, 18.39], [4.552, 2.555, 17.11], [9.337, 5.883, 22.174], [6.914, 0.579, 18.963], [8.042, 4.136, 22.548], [8.092, 9.395, 20.592], [8.947, 9.957, 14.419], [10.489, 0.634, 22.595], [1.75, 4.146, 18.887], [6.677, 0.638, 21.077], [4.021, 9.947, 16.718], [5.562, 2.387, 20.784], [6.672, 7.638, 21.075], [3.461, 7.845, 15.046], [6.964, 7.544, 18.912], [8.739, 6.147, 14.164], [0.023, 2.623, 13.776], [9.098, 0.47, 12.587], [2.471, 9.689, 14.696], [0.35, 4.162, 17.062], [7.021, 10.444, 14.594], [1.501, 9.422, 16.909], [9.396, 0.551, 18.559], [4.347, 0.1, 14.225]]}, "structure_after_r2SCAN": {"cell_angstrom": [10.5, 10.5, 28.0], "elements": "O O O Si O Si O Si O O O Si Si O Si O Si O O Si O O O Si Si O O O Si Si O Si O Si O Si O Si O Si O O Si O Si O O O O Si O O O O O O O O O O Si O Si O Si O O O O O Si O Hf Hf O Hf O O O O O O Hf O Hf Hf O Hf O Hf O O O O O Hf Hf Hf O O Hf O Hf O O O O Hf Hf O O O Hf O O O Hf O O Hf O O O Hf O O O O O O Hf O Hf O O O Hf O O Hf O O Hf O O La La O Lu Lu O O O O", "tags": "1110100110100011111010010000001110010101011001001011010100111100100011102221121221221211112211121112121211212121221211222122212121112122121212211111111111", "positions_angstrom": [[1.484, 7.145, 11.353], [2.584, 5.509, 12.954], [2.061, 9.482, 10.058], [3.048, 6.274, 8.635], [5.912, 5.904, 10.036], [3.704, 4.766, 6.17], [3.866, 1.414, 7.68], [5.083, 9.437, 10.96], [3.85, 8.536, 11.531], [5.513, 8.206, 5.555], [6.167, 3.84, 11.618], [8.765, 9.824, 6.488], [5.03, 0.634, 8.497], [2.208, 0.648, 5.731], [5.643, 0.386, 13.589], [4.596, 0.153, 9.972], [5.656, 7.249, 9.191], [7.64, 5.98, 12.104], [8.315, 1.51, 10.059], [8.962, 6.721, 6.679], [0.071, 0.38, 14.859], [8.94, 5.704, 7.959], [10.147, 10.12, 5.643], [2.209, 8.643, 11.442], [7.987, 1.631, 8.474], [7.657, 6.452, 5.708], [0.04, 3.918, 9.116], [5.44, 9.821, 7.606], [5.764, 9.775, 5.999], [8.961, 4.293, 8.755], [5.88, 10.067, 12.207], [5.339, 3.547, 17.535], [1.4, 1.629, 9.421], [3.611, 1.467, 6.08], [2.461, 5.691, 5.567], [6.415, 3.359, 13.135], [8.666, 0.412, 7.678], [9.397, 0.838, 11.031], [1.766, 6.825, 7.814], [1.082, 10.468, 9.27], [6.324, 6.992, 7.753], [1.245, 0.505, 18.703], [2.092, 5.596, 11.426], [6.371, 1.542, 8.547], [6.106, 6.777, 6.147], [5.592, 4.412, 14.082], [8.414, 3.063, 7.825], [5.112, 5.533, 5.744], [9.003, 9.239, 16.425], [1.471, 6.856, 6.205], [6.113, 8.514, 10.094], [5.938, 6.834, 15.139], [4.819, 0.511, 5.403], [5.653, 1.965, 13.279], [8.879, 8.308, 7.084], [8.133, 4.43, 10.088], [3.632, 4.993, 7.79], [3.628, 3.132, 5.757], [2.959, 5.582, 10.082], [10.374, 2.163, 11.35], [5.261, 5.368, 15.292], [3.708, 5.543, 15.747], [1.202, 9.896, 6.15], [1.726, 8.403, 5.67], [6.954, 5.109, 10.978], [1.096, 9.805, 7.754], [4.09, 7.516, 8.833], [7.354, 10.024, 5.671], [10.181, 10.281, 10.1], [1.382, 4.082, 11.248], [0.768, 2.965, 10.204], [10.402, 6.494, 5.937], [3.674, 9.24, 21.977], [8.931, 9.235, 21.989], [4.821, 0.487, 22.411], [2.52, 9.334, 18.285], [5.99, 4.816, 16.66], [-0.105, 2.235, 20.593], [1.63, 9.45, 12.69], [5.147, 5.739, 20.592], [4.817, 3.99, 22.406], [3.727, 7.495, 17.866], [3.67, 5.736, 21.976], [7.677, 2.235, 20.406], [5.186, 0.562, 17.174], [1.012, 0.487, 20.875], [3.959, 4.205, 18.354], [-0.086, 7.546, 16.945], [1.326, 2.155, 16.746], [7.795, 5.796, 18.269], [-0.102, 9.236, 20.594], [7.672, 5.738, 20.406], [9.241, 2.231, 16.56], [8.434, 8.216, 13.595], [0.273, 7.274, 14.922], [1.007, 7.486, 20.871], [1.862, 6.045, 14.734], [2.609, 2.306, 18.263], [9.017, 7.537, 18.452], [2.381, 0.492, 22.35], [-0.061, 0.571, 16.978], [10.074, 7.481, 22.404], [2.666, 5.784, 18.32], [4.817, 7.487, 22.408], [8.997, 5.872, 16.599], [6.451, 2.288, 16.985], [7.635, 0.487, 22.368], [4.573, 8.01, 16.118], [3.672, 2.236, 21.979], [3.79, 0.561, 18.637], [2.42, 5.733, 20.388], [1.29, 7.541, 18.732], [1.008, 3.985, 20.872], [2.426, 9.248, 20.389], [1.317, 5.876, 16.826], [5.152, 9.24, 20.598], [7.996, 2.234, 18.284], [6.416, 3.877, 18.807], [2.378, 3.988, 22.345], [8.929, 2.232, 21.989], [-0.108, 5.734, 20.589], [0.379, 4.466, 14.72], [7.632, 7.487, 22.362], [6.262, 3.987, 20.888], [10.074, 3.984, 22.407], [8.93, 4.044, 18.489], [2.425, 2.234, 20.388], [7.977, 3.417, 13.605], [2.378, 7.489, 22.34], [6.125, 9.245, 16.828], [7.701, 9.153, 18.196], [4.168, 2.433, 16.89], [8.926, 5.733, 21.988], [6.502, 0.435, 18.745], [7.631, 3.986, 22.362], [7.681, 9.244, 20.406], [8.714, 9.868, 14.326], [10.078, 0.484, 22.409], [1.372, 4.019, 18.709], [6.267, 0.488, 20.892], [3.607, 9.785, 16.582], [5.151, 2.237, 20.598], [6.262, 7.488, 20.889], [2.982, 7.84, 14.888], [6.543, 7.391, 18.72], [8.553, 6.109, 14.094], [-0.427, 2.528, 13.795], [8.987, 0.45, 12.531], [2.216, 9.796, 14.634], [-0.037, 4.054, 16.948], [6.917, 10.635, 14.582], [1.121, 9.276, 16.777], [8.991, 0.415, 18.404], [4.264, -0.008, 14.31]]}, "run_times": ["melt and quench of 2 cells with the learned potential PET-MAD, 64 runs (154 atoms): 2,233 to 4,545 s each on 4 vCPUs (AMD EPYC, Intel Xeon).", "r²SCAN relaxation, 128 runs (154 atoms): 103 to 852 s each on 16 vCPUs (AMD EPYC, Intel Xeon).", "HSE06 single point, 4 runs (154 atoms): 422 to 694 s each on 16 vCPUs (AMD EPYC)."]}